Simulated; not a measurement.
{"formula": "Y5Al2Sb", "space_group": "I4/mcm", "property": "surface energy and work function", "of": {"face": "(0 0 1)", "termination": "half a plane of Sb, with 2 Y at 1.41 Å beneath it as cut"}, "method": {"name": "r²SCAN on a slab", "program": "dft", "known_error": "In our r²SCAN tests on four faces of Fe and Ni, work functions were 0.25 to 1.0 eV too low, and Fe's mean surface energy matched measurement; other magnets' are untested."}, "notes": ["The slab was started in the crystal's magnetic order, and no other was tried at the face.", "The surface stress is rough: in our test on one face of a metal, it went from 0.8 to 1.9 N/m with the mesh and the thickness.", "The cut leaves half of one plane on each side, and a face that ends in a whole plane can have very different values.", "The cut breaks 18.8 Y–Y (3.45 to 3.85 Å) and 15.7 Y–Sb (3.31 to 3.41 Å) bonds per nm², for the two new faces together.", "The slab is bare and stoichiometric. A learned potential (PET-OMat) chose its cut and starting positions, from which r²SCAN relaxed it. A reconstruction may have been missed, and no other thickness was tried.", "The values leave out spin–orbit coupling."], "caution": "The crystal's structure or ground state is in some doubt; see the notes after the results.", "structure": {"cell": {"a": 7.991, "c": 13.643}, "sites": [["Y", "4c", 0, 0, 0], ["Y", "16l", 0.163, 0.663, 0.1463], ["Al", "8h", 0.3738, 0.8738, 0], ["Sb", "4a", 0, 0, 0.25]], "relaxed_in": "r²SCAN", "starting_structure": "a calculated one from the Alexandria database", "slab": {"atoms": 64, "thickness_A": 13.6, "surface_cell": {"a": 7.99, "b": 15.98, "gamma": 90.0}}}, "values": {"surface_energy_J_per_m2": 0.81, "work_function_eV": 3.47, "tensile_surface_stress_averaged_over_directions_N_per_m": 0.6, "outer_atoms_move_out_from_slab_middle_A": {"Sb": -0.27}}, "ground_state": {"method": "r²SCAN", "program": "dft", "energy_above_hull_meV_per_atom": 21, "magnetic_order": "ferromagnetic", "kind_of_order_is_decided_in_this_method": false}, "notes_on_the_results": {"notes": ["Another cut of this face gives 0.82 J/m², as the mean of its two sides.", "The remaining notes are on the crystal's structure and ground state.", "The crystal lies 21 meV per atom above another structure of this formula, one from our own calculations in space group Cmcm.", "The magnetic order is undecided, since the lowest states are too close to rank with confidence. DFT often gives a metal weak moments that the real one lacks, so this one's may not be real."]}, "run_times": {"this_property": ["The learned potential PET-OMat, first guess at the structure, which DFT may not use (16 atoms): 6 s on 4 vCPUs (Intel Xeon).", "The learned potential PET-OMat, screening and relaxations of candidate slabs, 3 runs (at most 96 atoms): from 47 s (1 face) to 3.2 min (13 faces) on 16 vCPUs (Intel Xeon), summing to 4.9 min.", "r²SCAN relaxation in a fixed cell, 6 runs (spin-polarised, cell with vacuum): from 96 s (32 atoms, 25 k-points, 5 steps) to 9.5 min (64 atoms, 15 k-points, 6 steps) on 16 vCPUs, summing to 31 min.", "r²SCAN single point, 12 runs (spin-polarised): from 78 s (16 atoms, 490 k-points) to 11 min (64 atoms, 28 k-points, cell with vacuum) on 16 vCPUs, summing to 64 min.", "Together these used 27 vCPU-hours.", "These runs were for 6 cuts of its faces together."]}}